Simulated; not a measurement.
{"formula": "U2O2Te", "space_group": "I4/mmm", "property": "a calculation that gave no result", "of": {"calculation": "the dielectric response"}, "method": {"name": "the dielectric response, for the crystal as relaxed in r²SCAN", "program": "dft"}, "notes": ["Perturbation theory here doesn't take r²SCAN with spin. So this calculation moves atoms for the vibrations and the Born charges, and takes the electronic permittivity from HSE06, or failing that from PBEsol. It also repeats the whole in PBEsol, for comparison. But where the gap on the k-mesh is under 0.3 eV, it first relaxes the crystal again, with a U or in PBEsol, and in PBEsol perturbation theory gives everything.", "The remaining notes are on the crystal's structure and ground state.", "A partly filled 5f shell has several states in r²SCAN, and a calculation can end in one that is up to 0.1 eV per atom above the lowest, with another gap and another ranking of the magnetic orders. In our tests, r²SCAN's volumes for metals with moments on uranium ran from 4% too small to 7% too large.", "Spin–orbit coupling, which is left out, splits the 5f bands of uranium, and DFT can miss strong correlation in them, so the real states at the Fermi level may be quite different.", "Without a U, r²SCAN can turn an insulating oxide or halide with moments into a metal.", "r²SCAN can give a metal moments that are too large, or that the real one lacks, and can choose the wrong order."], "caution": "The crystal's structure or ground state is in some doubt; see the notes after the results.", "structure": {"cell": {"a": 3.995, "c": 12.836}, "sites": [["U", "4e", 0, 0, 0.3471], ["O", "4d", 0, 0.5, 0.25], ["Te", "2a", 0, 0, 0]], "relaxed_in": "r²SCAN", "starting_structure": "a calculated one from the Materials Project"}, "ground_state": {"method": "r²SCAN", "program": "dft", "energy_above_hull_meV_per_atom": 0, "magnetic_order": "ferromagnetic", "kind_of_order_is_decided_in_this_method": false}, "notes_on_the_results": {"notes": ["The electrons, or their response, did not reach self-consistency.", "The remaining notes are on the crystal's structure and ground state.", "The ground state's moments on uranium are the spins alone, without the orbital moments that spin–orbit coupling brings. The real moments on uranium, and their order, may be quite different, and in many such metals they vanish.", "The magnetic order is undecided, since the lowest states are too close to rank with confidence."]}, "run_times": {"this_calculation": ["r²SCAN+U single point, 3 runs (20 atoms, spin-polarised): from 2.5 min to 12 min (both of those: 36 k-points) on 16 vCPUs, summing to 21 min.", "r²SCAN+U single point, 2 runs (20 atoms, 12 k-points, spin-polarised, light settings): 48 to 55 s each on 4 vCPUs (AMD EPYC).", "r²SCAN+U search for the lowest filling of the orbitals, 2 runs (20 atoms, 8 k-points, spin-polarised, light settings): 2.0 to 8.9 min each on 4 vCPUs (AMD EPYC).", "r²SCAN+U relaxation, with its SCF unconverged (20 atoms, 48 k-points, spin-polarised, 2 steps): 10 min on 16 vCPUs (AMD EPYC).", "r²SCAN+U relaxation (20 atoms, 48 k-points, spin-polarised, 13 steps): 32 min on 32 vCPUs (Intel Xeon).", "r²SCAN+U relaxation (20 atoms, 96 k-points, spin-polarised, 2 steps): 12 min on 16 vCPUs (AMD EPYC).", "PBEsol+U single point, with its SCF unconverged (20 atoms, 36 k-points, spin-polarised): 13 min on 16 vCPUs (AMD EPYC).", "PBEsol+U single point, 3 runs (20 atoms, spin-polarised): from 90 s to 13 min (both of those: 36 k-points) on 16 vCPUs (AMD EPYC), summing to 19 min.", "PBEsol+U single point, 3 runs (spin-polarised): from 28 s (20 atoms, 12 k-points, light settings) to 3.6 min (5 atoms, 405 k-points) on 4 vCPUs (AMD EPYC), summing to 4.5 min.", "PBEsol+U search for the lowest filling of the orbitals, 2 runs (20 atoms, 8 k-points, spin-polarised, light settings): 43 s to 12 min each on 4 vCPUs (AMD EPYC).", "PBEsol+U relaxation, with its SCF unconverged (20 atoms, 48 k-points, spin-polarised, 2 steps): 8.2 min on 16 vCPUs (Intel Xeon).", "PBEsol+U relaxation, 2 runs (20 atoms, spin-polarised): 5.7 min (96 k-points, 2 steps) and 33 min (48 k-points, 12 steps) on 16 vCPUs (AMD EPYC).", "PBEsol+U single point with band energies (5 atoms, 405 k-points, bands at 342 k-points, spin-polarised): 1.9 min on 16 vCPUs (AMD EPYC).", "PBEsol+U single point with band energies, 2 runs (5 atoms, 405 k-points, spin-polarised): 3.4 min (bands at 56 k-points) and 3.5 min (bands at 69 k-points) on 4 vCPUs (AMD EPYC).", "PBEsol+U DFPT Γ-point phonons, permittivity and Born charges with their ground state, with its SCF unconverged, 2 runs (5 atoms, 405 k-points, spin-polarised): 2.1 to 4.2 min each on 16 vCPUs.", "Together these used 54 vCPU-hours."]}}